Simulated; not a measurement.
{"formula": "C15H12Br2O", "space_group": "Cc", "property": "Bader charges", "method": {"name": "r²SCAN+rVV10, with Bader's analysis of the density", "program": "our DFT code", "known_error": "In our tests on over 100 crystals, our DFT code's and VASP's mean charges of an element differed by 0.01 e in the median, and by about 0.3 e at most, in perchlorates, where our DFT code's match a calculation with all the electrons."}, "notes": ["Sites are numbered by element in the order of the structure's list, and are given only where an element's atoms differ by 0.05 e or more.", "A Bader charge is not an oxidation state: in a salt it's usually smaller, and in an alloy it also counts how the atoms share the space.", "Our own script averages the atoms' charges, and gives any maximum of the density on a bond between two like atoms of a non-metal or metalloid to those atoms.", "The remaining notes are on the crystal's structure and ground state.", "In a crystal of molecules, the gap in r²SCAN+rVV10 was typically 35 to 45% narrower than by G₀W₀ in our tests."], "structure": {"cell": {"a": 20.35, "b": 7.214, "c": 10.198, "beta": 117.09}, "sites": [["C", "4a", 0, 0.0083, 0], ["C", "4a", 0.0378, 0.1543, 0.4706], ["C", "4a", 0.1014, 0.2735, 0.7318], ["C", "4a", 0.1022, 0.2376, 0.5979], ["C", "4a", 0.1624, 0.3536, 0.8469], ["C", "4a", 0.1646, 0.2829, 0.5814], ["C", "4a", 0.2246, 0.3994, 0.8296], ["C", "4a", 0.2257, 0.3632, 0.6968], ["C", "4a", 0.2641, 0.0905, 0.3525], ["C", "4a", 0.2688, 0.1262, 0.2226], ["C", "4a", 0.3185, 0.1559, 0.4862], ["C", "4a", 0.328, 0.2247, 0.2269], ["C", "4a", 0.3772, 0.2584, 0.4909], ["C", "4a", 0.3824, 0.2933, 0.3611], ["C", "4a", 0.4437, 0.3997, 0.3586], ["H", "4a", 0.05, 0.1247, 0.3793], ["H", "4a", 0.0528, 0.2411, 0.7456], ["H", "4a", 0.1613, 0.3807, 0.9504], ["H", "4a", 0.1651, 0.2557, 0.477], ["H", "4a", 0.2178, 0.0112, 0.348], ["H", "4a", 0.2259, 0.0763, 0.1186], ["H", "4a", 0.272, 0.4632, 0.9191], ["H", "4a", 0.2741, 0.3972, 0.6833], ["H", "4a", 0.3156, 0.1272, 0.5877], ["H", "4a", 0.3334, 0.2506, 0.1276], ["H", "4a", 0.4189, 0.3076, 0.5963], ["H", "4a", 0.4785, 0.4749, 0.0769], ["O", "4a", 0.4505, 0.4151, 0.2462], ["Br", "4a", 0.0731, 0.2092, 0.1006], ["Br", "4a", 0.4567, 0.1548, 0.8862]], "relaxed_in": "r²SCAN+rVV10", "starting_structure": "a measured one from the Crystallography Open Database"}, "values": {"mean_charges_e": {"C": 0.04, "H": 0.08, "O": -1.2, "Br": -0.15}, "charges_of_unlike_sites_e": {"C1": -0.04, "C2": 0.01, "C3": -0.04, "C4": 0.0, "C5": -0.04, "C6": -0.05, "C7": -0.04, "C8": -0.04, "C9": -0.04, "C10": -0.03, "C11": -0.03, "C12": -0.04, "C13": -0.04, "C14": -0.04, "C15": 1.03, "H1": 0.1, "H2": 0.08, "H3": 0.06, "H4": 0.05, "H5": 0.07, "H6": 0.06, "H7": 0.05, "H8": 0.05, "H9": 0.06, "H10": 0.09, "H11": 0.09, "H12": 0.15}, "mean_basin_volumes_Å3": {"C": 10.5, "H": 6.3, "O": 17.3, "Br": 37.2}}, "ground_state": {"method": "r²SCAN+rVV10", "program": "our DFT code", "energy_above_hull_meV_per_atom": 183, "magnetic_order": "none"}, "notes_on_the_results": {"notes": ["The basins leave out 3% of the cell, where the density is under 0.001 electrons per bohr³."]}, "run_times": {"this_property": ["Our DFT code, r²SCAN+rVV10 single point with Bader charges (60 atoms, 60 k-points): 50 s on 16 vCPUs (AMD EPYC)."]}}